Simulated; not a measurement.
{"formula": "Ni3TeO6", "space_group": "R3", "property": "dielectric response", "method": {"name": "r²SCAN+U (U = 2.4 eV on Ni) finite displacements for the vibrations and the Born charges, by forces and Berry phases, and HSE06 perturbation theory for the electronic permittivity, at 0 K, in its magnetic order", "program": "dft", "known_error": "In our tests of this method on magnetic insulators in which HSE06 gave a value, most of them with a U, the electronic permittivity was typically 5% from the measured one (12 crystals, whose mean errors reached 10%), and the static one typically 7% (15, many measured at room temperature, whose mean errors reached 21%)."}, "notes": ["The indices and the reflectance, at normal incidence, hold well below the gap and above the vibrations, and the polarisability is by Clausius and Mossotti's relation. A single permittivity is a mean over directions, and the single index and the reflectance follow from the mean electronic permittivity. The principal indices are listed lowest first, and the birefringence is their spread.", "Tensors have x along a and y in the plane of a and b, and a Born tensor is that of the atom at its site's listed position, with a row for each direction of the field. An element's sites are numbered in the structure's order.", "The listed frequencies are harmonic, at Γ and transverse, with each degenerate set given once. Stability away from Γ wasn't calculated.", "The static permittivity is for a cell that keeps its shape, so it leaves out any part from a piezoelectric strain.", "The values leave out spin–orbit coupling.", "The remaining notes are on the crystal's structure and ground state.", "In our tests on oxides of divalent Mn or Ni, the gap in r²SCAN with a U was mostly too narrow, by up to 1.8 eV.", "r²SCAN+U can choose the wrong magnetic order, or give one to a crystal that really has none."], "caution": "Some of these results are doubtful; see the notes after them.", "structure": {"cell": {"a": 5.117, "c": 13.805}, "sites": [["Ni", "3a", 0, 0, 0], ["Ni", "3a", 0, 0, 0.2025], ["Ni", "3a", 0, 0, 0.4933], ["Te", "3a", 0, 0, 0.694], ["O", "9b", 0.0308, 0.6916, 0.764], ["O", "9b", 0.0405, 0.3706, 0.2694]], "relaxed_in": "r²SCAN+U (U = 2.4 eV on Ni)", "starting_structure": "a measured one from the Crystallography Open Database"}, "values": {"static_permittivity": 9.45, "electronic_permittivity": 4.34, "ionic_permittivity": 5.11, "refractive_index": 2.08, "principal_refractive_indices": [2.084, 2.084, 2.085], "birefringence": 0.001, "reflectance_below_the_gap": 0.124, "electronic_polarisability_Å3_per_formula_unit": 13.1, "static_permittivity_tensor": [[8.82, 0, 0], [0, 8.82, 0], [0, 0, 10.7]], "electronic_permittivity_tensor": [[4.34, 0, 0], [0, 4.34, 0], [0, 0, 4.35]], "born_charges_e": [{"site": "Ni1", "mean": 1.97, "tensor": [[2.14, -0.02, 0], [0.02, 2.14, 0], [0, 0, 1.63]]}, {"site": "Ni2", "mean": 2.34, "tensor": [[2.28, 0.24, 0], [-0.24, 2.28, 0], [0, 0, 2.46]]}, {"site": "Ni3", "mean": 2.09, "tensor": [[1.97, -0.08, 0], [0.08, 1.97, 0], [0, 0, 2.34]]}, {"site": "Te", "mean": 5.14, "tensor": [[5.12, -0.25, 0], [0.25, 5.12, 0], [0, 0, 5.17]]}, {"site": "O1", "mean": -1.96, "tensor": [[-2.04, 0.25, -0.16], [0.23, -1.93, 0.49], [-0.2, 0.68, -1.92]]}, {"site": "O2", "mean": -1.88, "tensor": [[-1.74, -0.19, 0.22], [-0.24, -1.96, -0.34], [0.28, -0.3, -1.95]]}], "infrared_active_frequencies_cm-1": [174, 214, 215, 227, 277, 278, 310, 356, 366, 413, 443, 446, 500, 531, 583, 628, 646, 678], "permittivity_that_each_adds": [0.01, 0.25, 0.06, 0.13, 0.11, 0.87, 0.19, 0.39, 0.2, 0.0, 0.46, 1.22, 0.6, 0.16, 0.06, 0.18, 0.22, 0.0], "other_optical_frequencies_cm-1": [], "highest_polar_longitudinal_frequency_cm-1": 707}, "measured": ["The measured highest Raman-active phonon that isn't an LO mode is 693 cm⁻¹, at 4 K, by Raman scattering, on a single crystal (Skiadopoulou et al., Physical Review B, 2017).", "A measured frequency includes anharmonicity, which a harmonic one leaves out, and a mode that the measurement doesn't see can lie higher.", "Measured: highest zone-centre phonon 693 cm⁻¹ (single crystal, 4 K, polarized Raman).", "Measured: static permittivity 11 (radio-frequency dielectric measurement)."], "ground_state": {"method": "r²SCAN+U", "program": "dft", "energy_above_hull_meV_per_atom": 0, "magnetic_order": "antiferromagnetic"}, "notes_on_the_results": {"notes": ["Perturbation theory here doesn't take r²SCAN with spin, so the electronic permittivity is HSE06's, on the same structure. The field's k-mesh was a little too coarse. So HSE06's response is corrected by half of the change that PBEsol+U shows from that mesh to a converged one, since HSE06's electronic permittivity changed by about that share in our tests. Uncorrected, the mean electronic permittivity is 4.32.", "Of the 5.11 that the ions add to the mean permittivity, 1.22 comes from the vibration at 446 cm⁻¹ (kinetic energy 87% O), 0.87 from that at 278 cm⁻¹ (62% Ni and 29% O) and 0.60 from that at 500 cm⁻¹ (92% O). The lowest vibration that adds 0.1 or more is at 214 cm⁻¹ (89% Ni), and adds 0.25. The polar vibrations' mean frequency, weighted by what each adds and taken over inverse squares, is 352 cm⁻¹.", "The lowest optical vibration's kinetic energy is 80% Ni and 17% Te, and the highest one's 100% O.", "For comparison, the crystal was relaxed again and calculated wholly in PBEsol, with a U of 6.2 eV on Ni. Its volume there is 0.2% larger. That gives a mean electronic permittivity of 4.95 and a static one of 10.2, with the lowest vibration at 169 cm⁻¹. That relaxation, and any run in PBEsol with phonons or Berry phases, count in this record's times, but not in its values."]}, "run_times": {"this_property": ["r²SCAN+U finite-difference Γ-point phonons with their ground state (20 atoms, 81 k-points, spin-polarised): 26 min on 16 vCPUs (AMD EPYC).", "r²SCAN+U single point with Berry-phase polarisation, 21 runs (20 atoms, 6×6×6 k-mesh, spin-polarised): 84 s to 4.3 min each on 16 vCPUs (AMD EPYC), summing to 76 min.", "HSE06 single point (20 atoms, 25 k-points, spin-polarised): 1.9 min on 16 vCPUs (AMD EPYC).", "HSE06 DFPT permittivity and Born charges with their ground state (20 atoms, 25 k-points, spin-polarised): 23 min on 32 vCPUs (AMD EPYC).", "PBEsol+U single point (20 atoms, 49 k-points, spin-polarised): 11 s on 4 vCPUs (AMD EPYC).", "PBEsol+U single point, 2 runs (20 atoms, 242 k-points, spin-polarised): 32 to 40 s each on 16 vCPUs.", "PBEsol+U single point with band energies, 6 runs (20 atoms, 242 k-points, spin-polarised): from 25 s (bands at 47 k-points) to 46 s (bands at 15 k-points) on 16 vCPUs, summing to 3.9 min.", "PBEsol+U DFPT permittivity and Born charges with their ground state, 2 runs (20 atoms, spin-polarised): 1.9 min (25 k-points) and 4.4 min (81 k-points, 200-point k-mesh for the field's response in a reduced basis) on 16 vCPUs (AMD EPYC).", "PBEsol+U relaxation (20 atoms, 49 k-points, spin-polarised, 7 steps): 53 s on 16 vCPUs (Intel Xeon).", "PBEsol+U DFPT Γ-point phonons, permittivity and Born charges with their ground state (20 atoms, 81 k-points, 200-point k-mesh for the field's response in a reduced basis, spin-polarised): 30 min on 16 vCPUs (AMD EPYC).", "Together these used 51 vCPU-hours."]}}